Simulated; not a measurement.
{"formula": "CaAgGe", "space_group": "Pnma", "property": "relaxed structure and formation energy", "method": {"name": "r²SCAN", "program": "dft", "known_error": "On alloys and other crystals with few anions or none in our tests, it missed measured formation enthalpies by 0.05 eV per atom and volumes by 1.5% on average. Its competing phases and elements may have used any of our builds. Put on one zero, their energies agreed within 0.13 meV per atom in nine of ten, but about one magnetic run in fifty ended in another state."}, "notes": ["A learned potential took the relaxation's first steps, and DFT finished it. No distortion of lower symmetry was looked for, except any that an order of spins or orbitals brings, so the crystal may be unstable against one.", "The hull is built from a list of measured and predicted phases of these elements, in the same method. Most of those were relaxed by a learned potential and then loosely by DFT, which in a few left the potential's cell as it was.", "In our tests the cohesive energies of 22 transition metals missed by 0.4 eV per atom on average, and a compound carries its elements' errors in proportion.", "The states at the Fermi level are averaged over about 0.1 eV.", "A label such as Ca1 counts that element's sites, in the structure's order.", "The formation energy is relative to fcc Ca, fcc Ag and diamond Ge."], "structure": {"cell": {"a": 21.539, "b": 4.562, "c": 7.853}, "sites": [["Ca", "4c", 0.0002, 0.25, 0.2201], ["Ca", "4c", 0.1672, 0.25, 0.2913], ["Ca", "4c", 0.3338, 0.25, 0.2063], ["Ag", "4c", 0.0643, 0.25, 0.5814], ["Ag", "4c", 0.2635, 0.25, 0.5869], ["Ag", "4c", 0.4042, 0.25, 0.5801], ["Ge", "4c", 0.1029, 0.25, 0.9106], ["Ge", "4c", 0.2276, 0.25, 0.9159], ["Ge", "4c", 0.4266, 0.25, 0.907]], "relaxed_in": "r²SCAN", "before_relaxation": {"source": "a calculated one from the Materials Project", "space_group": "Pnma", "cell": {"a": 21.569, "b": 4.562, "c": 7.85}, "sites": [["Ca", "4c", 0.0003, 0.25, 0.2194], ["Ca", "4c", 0.1672, 0.25, 0.2922], ["Ca", "4c", 0.3338, 0.25, 0.2071], ["Ag", "4c", 0.0644, 0.25, 0.5817], ["Ag", "4c", 0.2636, 0.25, 0.5879], ["Ag", "4c", 0.4041, 0.25, 0.5811], ["Ge", "4c", 0.1031, 0.25, 0.9111], ["Ge", "4c", 0.2278, 0.25, 0.9166], ["Ge", "4c", 0.427, 0.25, 0.9072]]}}, "values": {"formation_energy_eV_per_atom": -0.532, "energy_above_hull_meV_per_atom": 0, "cohesive_energy_eV_per_atom": 3.48, "band_gap_eV": 0.0, "states_at_fermi_level_per_eV_per_atom": 0.29, "unenhanced_sommerfeld_coefficient_mJ_per_K2_per_mol_of_atoms": 0.67, "density_g_per_cm3": 5.7, "volume_Å3_per_atom": 21.43, "magnetic_order": "none", "dimensions_of_bonding": 3, "is_polar": false, "nearest_neighbours_Å": {"Ag–Ge": 2.61, "Ca–Ag": 3.09, "Ca–Ge": 3.09}, "neighbours": {"Ca1 and Ca2": "6 Ag at 3.09 to 3.26 Å, 6 Ge at 3.14 to 3.36 Å and 2 Ca at 3.63 to 3.65 Å", "Ca3": "6 Ge at 3.09 to 3.23 Å, 6 Ag at 3.24 to 3.35 Å and 2 Ca at 3.63 and 3.65 Å", "Ag1": "4 Ge (2 at 2.67, 1 at 2.72 and 1 at 2.97 Å) and 6 Ca at 3.09 to 3.31 Å", "Ag2": "3 Ge (2 at 2.65 and 1 at 2.70 Å), 1 Ag at 3.03 Å and 6 Ca at 3.11 to 3.35 Å", "Ag3": "3 Ge (1 at 2.61 and 2 at 2.65 Å), 1 Ag at 3.03 Å and 6 Ca at 3.14 to 3.30 Å", "Ge1 and Ge2": "3 Ag at 2.65 to 2.72 Å, 1 Ge at 2.69 Å and 6 Ca at 3.10 to 3.36 Å", "Ge3": "4 Ag (1 at 2.61, 2 at 2.67 and 1 at 2.97 Å) and 6 Ca at 3.09 to 3.33 Å"}, "lowest_mixture_of_other_formulas": [{"formula": "Ca2AgGe2", "space_group": "C2/m", "share_of_atoms": 0.833, "formation_energy_eV_per_atom": -0.612, "structure_is_from": "Alexandria"}, {"formula": "Ag", "share_of_atoms": 0.167}], "energy_above_that_mixture_meV_per_atom": -22}, "notes_on_the_results": {"notes": ["Another structure of this formula, one from Alexandria in space group Imm2, lies 9 meV per atom above the crystal.", "The relaxed crystal is itself among the listed phases, one from the Materials Project, and the Materials Project or the COD lists a sample in its space group.", "No lower state came from starting with parallel spins."]}, "run_times": {"relaxation_and_ground_state": ["The learned potential PET-MAD, first guess at the structure, which DFT may not use (36 atoms): 11 s on 4 vCPUs (AMD EPYC).", "r²SCAN single point, 5 runs (36 atoms): from 18 s (48 k-points, light settings) to 60 s (140 k-points) on 16 vCPUs (AMD EPYC), summing to 2.8 min.", "r²SCAN relaxation (36 atoms, 48 k-points, 4 steps): 36 s on 16 vCPUs (Intel Xeon).", "r²SCAN single point with band energies (36 atoms, 56 k-points, bands at 93 k-points): 71 s on 16 vCPUs (AMD EPYC).", "Together these used 74 vCPU-minutes."]}}